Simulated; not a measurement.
{"formula": "BaCu2V2O8", "space_group": "P-1", "property": "Bader charges", "method": {"name": "r²SCAN+U (U = 3 eV on Cu and 1 eV on V), with Bader's analysis of the density", "program": "our DFT code", "known_error": "In our tests on over 100 crystals, our DFT code's and VASP's mean charges of an element differed by 0.01 e in the median, and by about 0.3 e at most, in perchlorates, where our DFT code's match a calculation with all the electrons."}, "notes": ["Sites are numbered by element in the order of the structure's list, and are given only where an element's atoms differ by 0.05 e or more.", "A Bader charge is not an oxidation state: in a salt it's usually smaller, and in an alloy it also counts how the atoms share the space.", "Our own script averages the atoms' charges, and gives any maximum of the density on a bond between two like atoms of a non-metal or metalloid to those atoms.", "The remaining notes are on the crystal's structure and ground state.", "In our tests on ten oxides and oxychlorides of divalent Cu, the gap in r²SCAN with a U missed measured ones by 0.4 eV on average, and was from 1.0 too narrow to 0.4 too wide.", "r²SCAN+U can choose the wrong magnetic order, or give one to a crystal that really has none.", "With a U, an order of the d orbitals can distort a crystal far more than it really does."], "structure": {"cell": {"a": 4.956, "b": 5.012, "c": 7.909, "alpha": 88.3, "beta": 73.09, "gamma": 64.49}, "sites": [["Ba", "1a", 0, 0, 0], ["Cu", "2i", 0.3373, 0.8242, 0.4855], ["V", "2i", 0.1836, 0.4033, 0.2712], ["O", "2i", 0.1454, 0.7534, 0.3205], ["O", "2i", 0.1792, 0.5964, 0.6565], ["O", "2i", 0.3029, 0.3369, 0.0514], ["O", "2i", 0.4627, 0.1104, 0.3486]], "relaxed_in": "r²SCAN+U (U = 3 eV on Cu and 1 eV on V)", "starting_structure": "a calculated one from the Open Quantum Materials Database"}, "values": {"mean_charges_e": {"Ba": 1.68, "Cu": 1.28, "V": 2.25, "O": -1.09}, "charges_of_unlike_sites_e": {"O1": -1.11, "O2": -1.11, "O3": -1.03, "O4": -1.13}, "mean_basin_volumes_Å3": {"Ba": 24.1, "Cu": 9.0, "V": 7.4, "O": 14.0}}, "ground_state": {"method": "r²SCAN+U", "program": "our DFT code", "energy_above_hull_meV_per_atom": 16, "magnetic_order": "antiferromagnetic"}, "notes_on_the_results": {"notes": ["The remaining notes are on the crystal's structure and ground state.", "The crystal's relaxation began in space group R-3 with 13 atoms in the primitive cell, and didn't keep that symmetry.", "The crystal lies 16 meV per atom above another structure of this formula, a measured one (COD 2002467) in space group I-42d."]}, "run_times": {"this_property": ["Our DFT code, r²SCAN+U single point with Bader charges (26 atoms, 112 k-points, spin-polarised): 74 s on 16 vCPUs (Intel Xeon)."]}}